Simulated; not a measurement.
{"formula": "NiAlAm3S7", "space_group": "P6_3", "property": "electric field gradients and quadrupole couplings", "method": {"name": "r²SCAN", "program": "our DFT code", "known_error": "In our tests on 74 crystals, none a known magnet or with a U, 83 quadrupole couplings lay typically 10% from the measured ones, but small ones can be far off, and in four salts with nearly degenerate d orbitals Fe's Mössbauer splittings were mostly 1.6 to 3 times too large."}, "notes": ["The gradients are for atoms at rest. Vzz is the tensor's principal value of largest size. A coupling is the size of eQVzz/h, for the isotope's tabulated quadrupole moment Q (Stone, IAEA, INDC(NDS)-0833, 2021). A site's number counts its element's sites in the structure's order.", "Spin–orbit coupling is left out, which can move the gradients at and beside Am. In our tests it moved some heavy elements' by next to nothing, and Bi's in Bi₂Se₃ by over half.", "The gradient at Ni is less sure than the known error says. In our repeats of gradients over 0.3 × 10²¹ V/m² that passed our other checks, our DFT code's and VASP's sizes differed by over a quarter at 17 of 48 sites of Ni and 12 of 44 of Ir, against 4% of all others.", "The remaining notes are on the crystal's structure and ground state.", "Nearly all the compounds of Am from which the hull is built are copies of like elements' compounds, so a missing competing phase is likelier than usual.", "A partly filled 5f shell has several states in r²SCAN, and a calculation can end in one that is up to 0.1 eV per atom above the lowest, with another gap and another ranking of the magnetic orders. In our tests against measurement, r²SCAN bound trivalent americium too weakly, by about 0.8 eV for each Am atom, and tetravalent by 0.4. So it can make americium divalent where it really isn't.", "The ground state's moments on americium are the spins alone, without the orbital moments that spin–orbit coupling brings. In trivalent americium, the usual kind, the orbital moment cancels the spin, so americium may really have no moment.", "r²SCAN puts the filled 5f levels of americium too high and the empty ones too low, so the real gap may be much wider than r²SCAN's.", "With spin–orbit coupling a gap in r²SCAN is usually too narrow, so it needn't be nearer the real one than the gap without.", "r²SCAN can choose the wrong magnetic order, or give one to a crystal that really has none."], "caution": "Some of these results are doubtful; see the notes after them.", "values": {"sites": {"Ni": {"Vzz_1e21_V_per_m2": 1.44, "asymmetry": 0.0, "isotope": "61Ni", "quadrupole_coupling_size_MHz": 5.63, "highest_NQR_line_MHz": 2.82}, "Al": {"Vzz_1e21_V_per_m2": 0.24, "asymmetry": 0.0, "Vzz_axis": "along c (towards a neighbouring S)", "isotope": "27Al", "quadrupole_coupling_size_MHz": 0.84, "highest_NQR_line_MHz": 0.252}, "Am": {"Vzz_1e21_V_per_m2": null}, "S1": {"Vzz_1e21_V_per_m2": 4.43, "asymmetry": 0.0, "isotope": "33S", "quadrupole_coupling_size_MHz": 7.43, "highest_NQR_line_MHz": 3.71}, "S2": {"Vzz_1e21_V_per_m2": 5.18, "asymmetry": 0.82, "isotope": "33S", "quadrupole_coupling_size_MHz": 8.69, "highest_NQR_line_MHz": 4.81}, "S3": {"Vzz_1e21_V_per_m2": -2.41, "asymmetry": 0.88, "isotope": "33S", "quadrupole_coupling_size_MHz": 4.04, "highest_NQR_line_MHz": 2.27}}}, "structure": {"cell": {"a": 9.761, "c": 6.23}, "sites": [["Ni", "2a", 0, 0, 0], ["Al", "2b", "1/3", "2/3", 0.0904], ["Am", "6c", 0.1459, 0.3764, 0.661], ["S", "2b", "1/3", "2/3", 0.4501], ["S", "6c", 0.0937, 0.2229, 0.2603], ["S", "6c", 0.0935, 0.573, 0.9433]], "relaxed_in": "r²SCAN", "starting_structure": "a guess, made by putting other elements into another crystal's structure, with its cell estimated from like compounds, by learned potentials and a fit to DFT's volumes"}, "ground_state": {"method": "r²SCAN", "program": "our DFT code", "energy_above_hull_meV_per_atom": 18, "magnetic_order": "ferrimagnetic"}, "notes_on_the_results": {"notes": ["In 10²¹ V/m², Vzz comes out as +21.6 (asymmetry 0.63) at Am. That isn't given as a value, since the f shell may be partly filled, and this calculation can't be relied on for which of its orbitals are filled.", "By Löwdin's projections, Al's p orbital along the axis of Vzz holds 0.55 electrons, and the two across it 0.53 each on average. These counts move charge from anions to cations, so they compare only between sites with like neighbours, and to about 0.03 electron. In our tests an imbalance of under 0.2 electron followed the gradient poorly.", "The gradients are those of the magnetic state, whose order, uneven filling of the orbitals or slight distortion can give a site a gradient or an asymmetry that the structure's symmetry forbids. Where it makes a site's atoms differ, the largest is given. Vzz runs from −0.17 to +0.24 at Al, from +0.44 to +1.44 at Ni, from −19.4 to +21.6 at Am, from +3.70 to +4.43 at S1, from +4.19 to +5.18 at S2 and from −2.41 to +2.27 at S3. An NQR line leaves out the hyperfine field of that order, which would split it.", "Where the asymmetry is near 1, Vzz's sign and axis say little.", "The remaining notes are on the crystal's structure and ground state.", "In its magnetic order, a distortion shifts atoms by up to 0.02 Å, which is averaged out in the structure that is given."]}, "run_times": {"this_property": ["Our DFT code, r²SCAN single point with electric field gradients (24 atoms, 72 k-points, spin-polarised): 2.2 min on 16 vCPUs (Intel Xeon).", "Our DFT code, r²SCAN single point (24 atoms, 72 k-points, spin-polarised): 2.8 min on 16 vCPUs (Intel Xeon).", "Together these used 79 vCPU-minutes."]}}